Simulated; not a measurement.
{"formula": "FeCoGe4", "space_group": "Cmmm", "property": "plasma frequency and Fermi velocity", "method": {"name": "r²SCAN", "program": "The DFT code and BoltzTraP2 26.3.1", "known_error": "In our tests on 28 metals, its plasma frequencies missed the measured ones by 13% in the median and were mostly too high, most of all in the magnets Fe and FeSn, at 1.7 and 2.6 times the measured."}, "notes": ["BoltzTraP2 interpolated the bands from 803 irreducible k-points. The sums over the Fermi surface are at 300 K, without spin–orbit coupling. The plasma frequency is Drude's, unscreened. All electrons are taken to have one mean free path λ, which isn't calculated. Correlations that make electrons heavier are left out.", "These are the figures of the magnetic order that is given, and can change much with that order.", "The remaining notes are on the crystal's structure and ground state.", "r²SCAN puts the magnetic metals Cr, Fe and Co too low in energy beside many of their compounds, so one that has been made can seem unstable, most of all where that element is among its competing phases.", "r²SCAN can give a metal moments that are too large, or that the real one lacks, and can choose the wrong order."], "structure": {"cell": {"a": 8.13, "b": 8.111, "c": 3.019}, "sites": [["Fe", "2a", 0, 0, 0], ["Co", "2c", 0.5, 0, 0.5], ["Ge", "4g", 0.2818, 0, 0], ["Ge", "4j", 0, 0.2167, 0.5]], "relaxed_in": "r²SCAN", "starting_structure": "a calculated one from the Alexandria database"}, "values": {"plasma_frequency_eV": 2.73, "rms_fermi_velocity_1e5_m_per_s": 4.82, "resistivity_times_mean_free_path_1e-16_ohm_m2": 33.2, "lowest_plasma_frequency_eV": 2.14, "highest_plasma_frequency_eV": 3.61, "resistivity_times_mean_free_path_along_best_axis_1e-16_ohm_m2": 21.7, "resistivity_times_mean_free_path_along_worst_axis_1e-16_ohm_m2": 45.3, "spin_polarisation_of_current_percent": 99}, "ground_state": {"method": "r²SCAN", "program": "dft", "energy_above_hull_meV_per_atom": 191, "magnetic_order": "ferromagnetic"}, "notes_on_the_results": {"notes": ["The plasma frequency is 3.61 eV along c, 2.19 along a and 2.14 along b, with a root mean square of 2.73.", "The resistivity times λ is 21.7 × 10⁻¹⁶ Ω m² along c, 45.1 along b and 45.3 along a, with a harmonic mean of 33.2.", "The mean plasma frequency is 2.73 eV for the majority spin and 0.14 eV for the minority spin, which add in squares. In these sums the two spins have 0.20 and 0.00 states per eV and atom. With one relaxation time, the current's spin polarisation is 99%, in favour of the majority spin."]}, "run_times": {"this_property": ["r²SCAN single point with band energies, 5 runs (6 atoms, 864 k-points, spin-polarised): from 14 s (bands at 126 k-points) to 37 s (bands at 803 k-points) on 16 vCPUs (AMD EPYC), summing to 1.9 min.", "BoltzTraP2, band interpolation and Boltzmann transport, 3 runs (6 atoms, 8 bands): from 14 s (126 irreducible k-points) to 16 s (803 irreducible k-points) on 4 vCPUs (AMD EPYC), summing to 45 s.", "Together these used 33 vCPU-minutes."]}}